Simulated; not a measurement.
{"formula": "C14H21NO3Si", "space_group": "P-1", "property": "refractive index and optical absorption", "method": {"name": "r²SCAN+rVV10 by independent particles, moved to HSE06's gap, without excitons, local fields, phonons or spin–orbit coupling", "program": "dft", "known_error": "In our tests on three crystals of molecules or rare-gas atoms the refractive index was 6 to 9% too high, partly because their relaxed cells are denser than the measured ones."}, "notes": ["Local fields, which are strong in a molecule or a molecular ion, would lower the index most along its bonds, and can halve the birefringence, though they hardly changed a carbonate's.", "The onsets rest on HSE06's gap, which is too narrow in such crystals, and leave out excitons, which lower a real edge and so take back much of that error, or reverse it. In our two tests, that gap lay 0.3 and 0.4 eV above the measured edge of absorption.", "Coordinates of k are in the reciprocal axes of the conventional cell.", "The remaining notes are on the crystal's structure and ground state.", "In a crystal of molecules, the gap in r²SCAN+rVV10 was typically 35 to 45% narrower than by G₀W₀ in our tests."], "values": {"refractive_index_at_long_wavelengths": 1.7, "electronic_permittivity": 2.88, "refractive_index_at_589_nm": 1.75, "refractive_index_at_589_nm_by_polarisation": {"at 44° from c": 1.56, "at 23° from a": 1.79, "at 53° from c": 1.87}, "birefringence_at_long_wavelengths": 0.252, "birefringence_at_589_nm": 0.313, "abbe_number": 18, "onset_of_direct_absorption_at_1_per_μm_eV": 3.44, "onset_above_band_gap_eV": 0.12, "onset_of_direct_absorption_at_10_per_μm_eV": 3.72, "direct_absorption_at_589_nm_per_μm": 0, "efficiency_of_an_ideal_solar_cell_0.5_μm_thick_by_direct_absorption_percent": 1.5}, "structure": {"cell": {"a": 6.944, "b": 7.907, "c": 14.865, "alpha": 97.1, "beta": 96.26, "gamma": 112.82}, "sites": [["N", "2i", 0.1733, 0.1462, 0.4448], ["H", "2i", 0.0543, 0.6742, 0.2533], ["H", "2i", 0.099, 0.6947, 0.6215], ["H", "2i", 0.0759, 0.2994, 0.2585], ["H", "2i", 0.1074, 0.8812, 0.0597], ["H", "2i", 0.1167, 0.9463, 0.179], ["H", "2i", 0.1343, 0.2877, 0.106], ["H", "2i", 0.187, 0.4846, 0.8999], ["H", "2i", 0.2015, 0.7007, 0.8743], ["H", "2i", 0.1271, 0.687, 0.4403], ["H", "2i", 0.2124, 0.3968, 0.5923], ["H", "2i", 0.3023, 0.5676, 0.8044], ["H", "2i", 0.31, 0.091, 0.1225], ["H", "2i", 0.3332, 0.0227, 0.9361], ["H", "2i", 0.3249, 0.2334, 0.9137], ["H", "2i", 0.3564, 0.4558, 0.0635], ["H", "2i", 0.3166, 0.1035, 0.7145], ["H", "2i", 0.369, 0.9058, 0.7292], ["H", "2i", 0.4607, 0.9199, 0.3235], ["H", "2i", 0.4614, 0.4153, 0.2965], ["H", "2i", 0.4525, 0.8709, 0.5551], ["H", "2i", 0.4801, 0.7638, -0.0017], ["Si", "2i", 0.3907, 0.8241, 0.1544], ["C", "2i", 0.043, 0.5403, 0.2166], ["C", "2i", 0.0706, 0.4294, 0.2918], ["C", "2i", 0.1762, 0.5592, 0.8437], ["C", "2i", 0.2136, 0.9457, 0.1258], ["C", "2i", 0.2166, 0.5756, 0.1578], ["C", "2i", 0.2362, 0.4332, 0.1071], ["C", "2i", 0.2726, 0.5404, 0.36], ["C", "2i", 0.2719, 0.6697, 0.4331], ["C", "2i", 0.3557, 0.3764, 0.5858], ["C", "2i", 0.362, 0.2501, 0.5137], ["C", "2i", 0.432, 0.1674, 0.9326], ["C", "2i", 0.4427, 0.0562, 0.7307], ["C", "2i", 0.4598, 0.518, 0.3516], ["C", "2i", 0.4531, 0.7739, 0.4971], ["O", "2i", 0.0096, 0.1684, 0.4554], ["O", "2i", 0.1088, 0.6122, 0.6633], ["O", "2i", 0.1828, 0.0426, 0.3787]], "relaxed_in": "r²SCAN+rVV10", "starting_structure": "a measured one from the Crystallography Open Database"}, "ground_state": {"method": "r²SCAN+rVV10", "program": "dft", "energy_above_hull_meV_per_atom": 315, "magnetic_order": "none"}, "notes_on_the_results": {"notes": ["Every transition is moved up by 0.91 eV, which makes the least direct gap 3.35 eV, as in HSE06. The band gap in HSE06 is 3.31 eV, and without phonons nothing is absorbed between the two.", "The transition across r²SCAN+rVV10's least direct gap, at a point near k = (0.23, 0.2, 0.11), is forbidden or nearly so: its Kane energy 2|p|²/m is under 0.01 eV. The first transition at that point whose mean Kane energy is 1 eV or more lies 2.18 eV higher.", "Some polarisation reaches 1 per μm at 3.38 eV, and at 4.02 eV all of them do, a spread of 0.65 eV. The first polarisation lies at 27° from c and the last at 46° from c, 63° apart.", "Up to 10 eV, the mean ε₂, smoothed by 0.1 eV, has peaks of 2.1 at 3.9 eV, 1.2 at 4.5 eV, 2.4 at 6.1 eV and 1.0 at 7.2 eV.", "The remaining notes are on the crystal's structure and ground state.", "Its volume ends 7% smaller than in the measured structure from which it began. The calculation leaves out thermal and zero-point expansion."]}, "run_times": {"this_property": ["HSE06 single point with band energies (80 atoms, 12 k-points, bands at 8 k-points): 69 s on 32 vCPUs (Intel Xeon).", "r²SCAN+rVV10 single point with independent-particle optics (80 atoms, 24 k-points, 12-point k-mesh for the optics, 288 bands, k·p interpolation between the k-points): 1.8 min on 16 vCPUs (Intel Xeon).", "r²SCAN+rVV10 single point with independent-particle optics (80 atoms, 24 k-points, 1 k-point for the optics, 102 empty bands): 48 s on 16 vCPUs (Intel Xeon).", "Together these used 78 vCPU-minutes."]}}